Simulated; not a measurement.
{"formula": "CrSnSbO6", "space_group": "P4_2nm", "property": "band gap", "method": {"name": "HSE06, without phonons or spin–orbit coupling, but for the values that name the coupling", "program": "dft", "known_error": "In our tests on 44 magnetic insulators of 3d metals, HSE06 missed the measured gap, mostly an edge of absorption, by 0.7 eV on average, and was usually too wide."}, "notes": ["Whether the gap is direct is judged in the zone of the magnetic cell, which is twice as large as the crystal's primitive cell and folds its bands.", "Excitations within a partly filled d shell can absorb light far below this gap.", "That is with the moments along c, and is only an estimate, since a magnet's band edges may be other states in the two methods.", "The remaining notes are on the crystal's structure and ground state.", "r²SCAN+U can choose the wrong magnetic order, or give one to a crystal that really has none."], "values": {"band_gap_eV": 3.58, "gap_type": "indirect", "least_direct_gap_eV": 3.75, "band_gap_with_spin_orbit_eV": 3.58, "sizes_of_the_largest_moments_within_atomic_spheres_μB": {"Cr": 2.48}}, "structure": {"cell": {"a": 4.654, "c": 9.33}, "sites": [["Cr", "2a", 0, 0, 0], ["Sn", "2a", 0, 0, 0.3325], ["Sb", "2a", 0, 0, 0.666], ["O", "4c", 0.1884, 0.1884, 0.8322], ["O", "4c", 0.197, 0.197, 0.5044], ["O", "4c", 0.1973, 0.1973, 0.1627]], "relaxed_in": "r²SCAN+U (U = 1 eV on Cr)", "starting_structure": "a calculated one from the Materials Project"}, "ground_state": {"method": "r²SCAN+U", "program": "dft", "energy_above_hull_meV_per_atom": 0, "band_gap_eV": 2.32, "band_gap_with_spin_orbit_eV": 2.32, "magnetic_order": "antiferromagnetic"}, "notes_on_the_results": {"notes": ["Spin–orbit coupling doesn't change the gap in r²SCAN+U on this structure, and so is taken not to change HSE06's."]}, "run_times": {"this_property": ["HSE06 single point with band energies (36 atoms, 45 k-points, bands at 7 k-points, spin-polarised): 4.8 min on 32 vCPUs (Intel Xeon)."]}}